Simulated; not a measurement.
{"formula": "TiTa2W3", "space_group": "P4/mmm", "property": "orbital make-up of the electronic states", "method": {"name": "r²SCAN, with Löwdin's projections of the states", "program": "our DFT code", "known_error": "In our tests on 61 crystals, our DFT code and VASP agreed within 0.05 eV on a centre and 1 point on a share nine times in ten, but another choice of orbitals often changes a share by 10 to 60% of itself, and typically moves a centre by 0.1 eV, or by 0.3 for an early metal's d and 0.7 for a metal's p."}, "notes": ["Our DFT code projects the states on free atoms' orbitals, made orthogonal by Löwdin's method, and our own script averages over energy, so counts and shares are approximate.", "A shell's centre is the mean energy of the middle 80% of its filled states, over all its element's atoms, and its marks are the means around their 10% and 90% points. Its count includes its share of the bonds, so a formally empty shell has one too.", "Energies are from the Fermi level, and states are counted down to −17 eV. A shell may have gaps between its marks, so its centre is a mean and needn't be a level. Weight in a distant band can pull a mark far out, and the centre too.", "Densities of states are of both spins, and are converged to about 5%, except beside narrow peaks and in dips. Those at the Fermi level are averaged over about 0.1 eV, so beside a steep edge they take in its tail.", "The rest of the states lies in shells that aren't named, such as most elements' outer s, or in no orbital, as between the atoms. Most metals' empty p shells aren't projected on, so their neighbours' counts and shares take in part of that weight.", "These states are calculated without spin–orbit coupling, which would split Ta 5d and W 5d."], "values": {"filled_shells": {"Ti 3d": {"electrons_per_atom": 2.9, "centre_eV": -1.33, "lower_mark_eV": -3.5, "upper_mark_eV": -0.2}, "Ta 5d": {"electrons_per_atom": 4.0, "centre_eV": -2.16, "lower_mark_eV": -4.3, "upper_mark_eV": -0.5}, "W 5d": {"electrons_per_atom": 5.0, "centre_eV": -1.91, "lower_mark_eV": -4.0, "upper_mark_eV": -0.4}}, "states_at_the_fermi_level_per_eV_per_atom": 1.05, "mean_states_per_eV_per_atom_in_ranges_from_the_fermi_level": {"−1.5 to 0 eV": 1.34, "−0.3 to 0 eV": 1.25, "0 to 0.3 eV": 0.86, "0 to 1.5 eV": 0.48}, "shares_at_the_fermi_level_percent": {"W 5d": 49, "Ta 5d": 19, "Ti 3d": 18, "the rest": 15}, "states_at_the_fermi_level_per_eV_per_atom_of_its_element": {"Ti 3d": 1.1, "Ta 5d": 0.59, "W 5d": 1.03}}, "structure": {"cell": {"a": 3.216, "c": 9.582}, "sites": [["Ti", "1a", 0, 0, 0], ["Ta", "2g", 0, 0, 0.3309], ["W", "1d", 0.5, 0.5, 0.5], ["W", "2h", 0.5, 0.5, 0.1644]], "relaxed_in": "r²SCAN", "starting_structure": "a calculated one from the Alexandria database"}, "ground_state": {"method": "r²SCAN", "program": "our DFT code", "energy_above_hull_meV_per_atom": 84, "magnetic_order": "none"}, "notes_on_the_results": {"notes": ["Within 1.5 eV of the Fermi level the density of states, per eV and atom and averaged over about 0.1 eV, is highest (1.62) at −0.50 eV. It stays above half of that from −2.23 to +0.18 eV, which reaches beyond those 1.5 eV. Within 1.5 eV of the Fermi level it is lowest (0.23) at the upper end of that range."]}, "run_times": {"this_property": ["Our DFT code, r²SCAN single point with density of states (6 atoms, 484 k-points, 2,800-point k-mesh for the density of states): 35 s on 4 vCPUs (AMD EPYC)."]}}